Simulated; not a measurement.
{"formula": "Hg2Cd2ZnSe5", "space_group": "I-4m2", "property": "Bader charges", "method": {"name": "r²SCAN+rVV10, with Bader's analysis of the density", "program": "our DFT code", "known_error": "In our tests on over 100 crystals, our DFT code's and VASP's mean charges of an element differed by 0.01 e in the median, and by about 0.3 e at most, in perchlorates, where our DFT code's match a calculation with all the electrons."}, "notes": ["Sites are numbered by element in the order of the structure's list, and are given only where an element's atoms differ by 0.05 e or more.", "A Bader charge is not an oxidation state: in a salt it's usually smaller, and in an alloy it also counts how the atoms share the space.", "Our own script averages the atoms' charges, and gives any maximum of the density on a bond between two like atoms of a non-metal or metalloid to those atoms.", "The values leave out spin–orbit coupling.", "The remaining notes are on the crystal's structure and ground state.", "The ground state's two gaps alone don't show whether spin–orbit coupling has inverted the bands."], "caution": "The crystal's structure or ground state is in some doubt; see the notes after the results.", "values": {"mean_charges_e": {"Hg": 0.44, "Cd": 0.8, "Zn": 0.84, "Se": -0.66}, "charges_of_unlike_sites_e": {"Se1": -0.43, "Se2": -0.82, "Se3": -0.62}, "mean_basin_volumes_Å3": {"Hg": 26.9, "Cd": 22.0, "Zn": 15.2, "Se": 32.1}}, "structure": {"cell": {"a": 4.239, "c": 30.438}, "sites": [["Hg", "4e", 0, 0, 0.1977], ["Cd", "4e", 0, 0, 0.406], ["Zn", "2a", 0, 0, 0], ["Se", "2c", 0, 0.5, 0.25], ["Se", "4f", 0, 0.5, 0.0424], ["Se", "4f", 0, 0.5, 0.6452]], "relaxed_in": "r²SCAN+rVV10", "starting_structure": "a calculated one, made by putting other elements into a structure from the Materials Project or the Crystallography Open Database and relaxing it with the learned potential PET-OMat"}, "ground_state": {"method": "r²SCAN+rVV10", "program": "our DFT code", "energy_above_hull_meV_per_atom": 23, "magnetic_order": "none"}, "notes_on_the_results": {"notes": ["The remaining notes are on the crystal's structure and ground state.", "In r²SCAN+rVV10, a gap as narrow as this crystal's is often half the real one, or less."]}, "run_times": {"this_property": ["Our DFT code, r²SCAN+rVV10 single point with Bader charges (10 atoms, 243 k-points): 26 s on 4 vCPUs (AMD EPYC)."]}}